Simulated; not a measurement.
{"material": "amorphous Si₉₂Sc₈ oxynitride with 9% N", "family": "silicate, aluminate and oxynitride glasses", "design": {"Al": 0, "Mg": 0, "Sr": 0, "La": 0, "Y": 0, "Sc": 8, "Ta": 0, "Ti": 0, "nitrogen": 9}, "nominal_atomic_percent": {"Si": 31.99, "Sc": 2.78, "O": 59.35, "N": 5.87}, "method": "A learned potential (a NEP fitted to r²SCAN) cooled 16 melts of about 400 atoms from 4163 K at 7 K/ps in LAMMPS. Anions were kept from pairing in the melts, and any percentage of N in the name is of the anions. The densities and neighbours are the potential's, at 300 K, over the 16 that stayed amorphous. The mean coordination counts the anions around a cation, which lie within 2.75 Å of Sc and 2.1 Å of Si, or 0.1 Å more for nitrogen. The neighbours are counted in the same way. The rest are means over small cells, which the potential quenched faster. r²SCAN in the DFT code relaxed the atoms without spin, in a cell whose volume the potential had set, and HSE06 was run on the result. A gap lies between a cell's highest filled and lowest empty levels at Γ, so tail and defect states count. The formation energy is from the elements' crystals and O₂ and N₂ molecules, with no correction. The quench is many orders of magnitude faster than any real melt's, and the glass has no hydrogen or pores, so a deposited film may be denser or lighter. This composition may crystallise, unmix or lose nitrogen when it is really melted.", "check_against_measurements": {"summary": "This method's density was compared with 56 measurements on bulk silicate, aluminate and oxynitride glasses, of which 23 were new after the potential's last refit. It was 4% low on average and 11% low at worst, in the only glass with Ta, and a change between two glasses was off by 3.7% (root mean square). Only one glass had Ti, and every one with nitrogen also had Mg, Sr, Sc, Y or La. The number density is the same quantity over the known mean mass, so it has the same errors. No deposited film was compared, and nor was any gap, formation energy or coordination number.", "properties": {"density": {"bar": "met", "least_change_taken_as_resolved": "8%"}, "number density": {"bar": "met", "least_change_taken_as_resolved": "8%"}}}, "density_g_per_cm3": {"mean": 2.374, "standard_error": 0.011}, "atoms_per_nm3": {"mean": 69.559, "standard_error": 0.325}, "mean_coordination": {"mean": 4.077, "standard_error": 0.005}, "formation_energy_ev_per_atom": {"mean": -2.763, "standard_error": 0.017}, "r2scan_gap_ev": {"mean": 3.893, "standard_error": 0.172}, "hse06_gap_ev": {"mean": 5.069, "standard_error": 0.187}, "each_glass_density_g_per_cm3": [2.408, 2.427, 2.395, 2.414, 2.358, 2.413, 2.362, 2.293, 2.352, 2.393, 2.326, 2.331, 2.296, 2.429, 2.406, 2.39], "neighbours": {"Sc": {"O": {"number": 4.33, "distance_angstrom": 2.146}, "N": {"number": 0.626, "distance_angstrom": 2.177}}, "Si": {"O": {"number": 3.504, "distance_angstrom": 1.629}, "N": {"number": 0.496, "distance_angstrom": 1.727}}}, "small_cells": {"asked": 6, "relaxed": 6, "with_hse06": 6, "whose_relaxation_ended_early": 0, "with_crystalline_order": 0}, "run_times": ["a learned potential's quench at 7 K/ps in LAMMPS, 4 melts to a run, 4 runs (397 to 402 atoms): 3,332 to 3,754 s each on 4 vCPUs (AMD EPYC, Intel Xeon).", "a learned potential's quench of 6 small cells in LAMMPS (78 atoms): 188 s on 4 vCPUs (AMD EPYC).", "r²SCAN relaxation, 6 runs (78 to 83 atoms): 40 to 66 s each on 16 vCPUs (Intel Xeon).", "r²SCAN single point, 6 runs (78 to 83 atoms): 6 to 20 s each on 16 vCPUs (Intel Xeon).", "HSE06 single point, 6 runs (78 to 83 atoms): 14 to 37 s each on 16 vCPUs (Intel Xeon)."]}